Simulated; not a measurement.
{"formula": "K2Pu2Cl7", "space_group": "Cmmm", "property": "electric field gradients and quadrupole couplings", "method": {"name": "r²SCAN+U (U = 1 eV on Pu)", "program": "dft", "known_error": "In our tests on 74 crystals, none a known magnet or with a U, 83 quadrupole couplings lay typically 10% from the measured ones, but small ones can be far off, and in four salts with nearly degenerate d orbitals Fe's Mössbauer splittings were mostly 1.6 to 3 times too large."}, "notes": ["The gradients are for atoms at rest. Vzz is the tensor's principal value of largest size. A coupling is the size of eQVzz/h, for the isotope's tabulated quadrupole moment Q (Stone, IAEA, INDC(NDS)-0833, 2021). A site's number counts its element's sites in the structure's order.", "Spin–orbit coupling is left out, which can move the gradients at and beside Pu. In our tests it moved some heavy elements' by next to nothing, and Bi's in Bi₂Se₃ by over half.", "The gradients are those of the magnetic state, whose order, uneven filling of the orbitals or slight distortion can give a site a gradient or an asymmetry that the structure's symmetry forbids. Where it makes a site's atoms differ, the largest is given. An NQR line leaves out the hyperfine field of that order, which would split it.", "The remaining notes are on the crystal's structure and ground state.", "In our tests, r²SCAN+U put plutonium's dihalides, Pu₂Cl₅ and Pu₂Br₅ 40 to 110 meV per atom below mixtures of the metal and the trihalide. That is doubtful, since a study of the phase diagram of Pu and PuCl₃ found no lower chloride (Los Alamos report LADC-5728).", "The ground state's moments on plutonium are the spins alone, without the orbital moments that spin–orbit coupling brings. The real moments on plutonium, and their order, may be quite different, and in many such metals they vanish.", "r²SCAN+U can choose the wrong magnetic order, or give one to a crystal that really has none."], "caution": "Some of these results are doubtful; see the notes after them.", "structure": {"cell": {"a": 9.091, "b": 10.419, "c": 7.276}, "sites": [["K", "4g", 0.2555, 0, 0], ["Pu", "4j", 0, 0.2219, 0.5], ["Cl", "2c", 0.5, 0, 0.5], ["Cl", "4k", 0, 0, 0.2693], ["Cl", "8m", 0.25, 0.25, 0.2579]], "relaxed_in": "r²SCAN+U (U = 1 eV on Pu)", "starting_structure": "a calculated one from the Alexandria database"}, "values": {"sites": {"K": {"Vzz_1e21_V_per_m2": 1.68, "asymmetry": 0.07, "isotope": "39K", "quadrupole_coupling_size_MHz": 2.45, "highest_NQR_line_MHz": 1.23}, "Pu": {"Vzz_1e21_V_per_m2": null}, "Cl1": {"Vzz_1e21_V_per_m2": 5.06, "asymmetry": 0.72, "Vzz_axis": "along b (towards a neighbouring Pu)", "isotope": "35Cl", "quadrupole_coupling_size_MHz": 10.0, "highest_NQR_line_MHz": 5.41}, "Cl2": {"Vzz_1e21_V_per_m2": -3.47, "asymmetry": 0.71, "Vzz_axis": "along a", "isotope": "35Cl", "quadrupole_coupling_size_MHz": 6.85, "highest_NQR_line_MHz": 3.7}, "Cl3": {"Vzz_1e21_V_per_m2": -3.69, "asymmetry": 0.93, "Vzz_axis": "at 80° to its shortest bond (to Pu)", "isotope": "35Cl", "quadrupole_coupling_size_MHz": 7.29, "highest_NQR_line_MHz": 4.14}}}, "ground_state": {"method": "r²SCAN+U", "program": "dft", "energy_above_hull_meV_per_atom": 15, "magnetic_order": "ferromagnetic", "kind_of_order_is_decided_in_this_method": false}, "notes_on_the_results": {"notes": ["In 10²¹ V/m², Vzz comes out as −2.02 (asymmetry 0.94) at Pu. That isn't given as a value, since the f shell may be partly filled, and this calculation can't be relied on for which of its orbitals are filled.", "By Löwdin's projections, Cl1's p orbital along the axis of Vzz holds 1.76 electrons, and the two across it 1.87 each on average; Cl2's p orbital along the axis of Vzz holds 1.88 electrons, and the two across it 1.82 each on average; Cl3's p orbital along the axis of Vzz holds 1.88 electrons, and the two across it 1.82 each on average. These counts move charge from anions to cations, so they compare only between sites with like neighbours, and to about 0.03 electron. In our tests an imbalance of under 0.2 electron followed the gradient poorly.", "At K, a coarser mesh of k-points may change the gradient by up to a quarter, or by 0.04 × 10²¹ V/m² where it is small.", "Where the asymmetry is near 1, Vzz's sign and axis say little.", "The remaining notes are on the crystal's structure and ground state.", "The lowest calculated mixture of competing phases rests on the fitted energy of Pu, with which that metal's compounds can be off by 1 eV for each of its atoms. Alloys and other metal-rich compounds of Pu are left out in r²SCAN+U, and one of them might lower the mixture.", "The magnetic order is undecided, since the lowest states are too close to rank with confidence.", "The electrons with a U may settle in several states, and this is the lowest that a search found in this cell.", "The crystal comes out as a metal with its U, which suits insulators: a U favours moments, and an order of charges or orbitals that would open a gap can be missed."]}, "run_times": {"this_property": ["r²SCAN+U single point with electric field gradients, 2 runs (11 atoms, spin-polarised): 78 s (288 k-points) and 2.2 min (576 k-points) on 16 vCPUs (Intel Xeon).", "r²SCAN+U single point (11 atoms, 288 k-points, spin-polarised): 60 s on 16 vCPUs (Intel Xeon).", "Together these used 73 vCPU-minutes."]}}